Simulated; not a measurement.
{"formula": "Rh6PtSn", "space_group": "C2/m", "property": "magnetic moments under pressure", "method": {"name": "r²SCAN, from cells of slightly less and more volume with the shape and atoms relaxed, at 0 K", "program": "dft", "known_error": "In our tests of r²SCAN on three strongly magnetic metals, the net moment's fall with pressure was within 12% of the measured one in two of them, but three times too small in YFe₂, and in 29 crystals whose d ln m/d ln V was 1 or more, another meta-GGA found no magnetic order in half, and typically differed by a factor of two in the rest."}, "notes": ["The values leave out spin–orbit coupling."], "caution": "The crystal's structure or ground state is in some doubt; see the notes after the results.", "structure": {"cell": {"a": 8.63, "b": 3.9, "c": 7.781, "beta": 116.84}, "sites": [["Rh", "4i", 0.2483, 0, 0.3719], ["Rh", "4i", 0.25, 0, 0.8759], ["Rh", "4i", 0.5, 0, 0.2442], ["Pt", "2a", 0, 0, 0], ["Sn", "2c", 0, 0, 0.5]], "relaxed_in": "r²SCAN", "starting_structure": "a calculated one from the Alexandria database"}, "values": {"log_moment_slope_with_log_volume": null, "hydrostatic_bulk_modulus_GPa": 241}, "ground_state": {"method": "r²SCAN", "program": "dft", "energy_above_hull_meV_per_atom": 40, "magnetic_order": "ferromagnetic", "kind_of_order_is_decided_in_this_method": false}, "notes_on_the_results": {"notes": ["With 2% less and more volume (steps of 0.02 in ln V), and the shape and atoms relaxed, in the same magnetic order, the pressure changes by +5.10 and −4.56 GPa, which is a bulk modulus of 241 GPa. Each 1% of volume changes a by 0.32%, b by 0.33% and c by 0.34%, and the angles too.", "The moments are lost when squeezed, so no slope is given. From the squeezed cell to the stretched one, the integral of the spin density's size is 0.000, 0.151 and 0.226 μB per atom.", "The remaining notes are on the crystal's structure and ground state.", "The magnetic order is undecided, since the lowest states are too close to rank with confidence. DFT often gives a metal weak moments that the real one lacks, so this one's may not be real.", "Spin–orbit coupling takes the ground state's largest spin moment from 0.28 to 0.15 μB."]}, "run_times": {"this_property": ["r²SCAN relaxation in a fixed cell, 11 runs (8 atoms, 810 k-points, spin-polarised): from 36 s (2 steps) to 2.2 min (4 steps) on 16 vCPUs (Intel Xeon), summing to 16 min."]}}